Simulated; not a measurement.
{"formula": "AlSb", "space_group": "P6_3mc", "property": "pair of antisites", "of": {"defect": "Al and Sb on each other's sites", "charge": 0}, "method": {"name": "r²SCAN+rVV10 supercell, relaxed in a fixed cell", "program": "dft", "known_error": "It wasn't checked against measurement; in our tests larger cells changed it by up to 0.52 eV, and may change it by more where the two atoms aren't neighbours or leave their sites."}, "notes": ["Two nearby atoms of unlike elements, from among Al and Sb, were exchanged in a supercell of 72 atoms that repeats every 13.0 Å, and all atoms were relaxed in the fixed cell.", "Only the neutral defect was calculated, though in a crystal with a gap a charged one may cost less.", "The values leave out spin–orbit coupling.", "The remaining notes are on the crystal's structure and ground state.", "The gap in r²SCAN+rVV10 is typically 20 to 30% too narrow, by our tests.", "With spin–orbit coupling a gap in r²SCAN+rVV10 is usually too narrow, so it needn't be nearer the real one than the gap without."], "values": {"energy_to_exchange_two_nearby_atoms_eV": 2.67}, "structure": {"cell": {"a": 4.339, "c": 7.156}, "sites": [["Al", "2b", "1/3", "2/3", 0], ["Sb", "2b", "1/3", "2/3", 0.3736]], "relaxed_in": "r²SCAN+rVV10", "starting_structure": "a calculated one from the Materials Project"}, "ground_state": {"method": "r²SCAN+rVV10", "program": "dft", "energy_above_hull_meV_per_atom": 7, "magnetic_order": "none"}, "notes_on_the_results": {"notes": ["The cheapest pair is Al–Sb (2.66 Å), whose exchange takes 2.67 eV.", "The mean distance to the atoms that were nearest to each site goes from 2.67 to 2.81 Å with Sb on Al's site (3 Sb and 1 Al, which end at 2.68 to 2.86 Å) and from 2.67 to 2.57 Å with Al on Sb's site (1 Sb and 3 Al, which end at 2.52 to 2.68 Å).", "The crystal's gap in r²SCAN+rVV10 is 1.39 eV, and the swap leaves 2.0 empty states in it, about 1.0 eV above the valence band (from 0.6 to 1.1 eV in this cell).", "A learned potential (PET-OMat) gave DFT its first guesses, and found no other low minimum by pushing the atoms around this pair, leaving aside any in which it goes back. Also relaxed: Al–Sb (2.67 Å), 0.07 eV higher.", "The remaining notes are on the crystal's structure and ground state.", "The crystal lies 7 meV per atom above another structure of this formula, a measured one (COD 9008832) in space group F-43m."]}, "run_times": {"this_property": ["The learned potential PET-OMat, relaxations of a supercell with an antisite pair (72 atoms, 2 defect positions): 26 s on 16 vCPUs (AMD EPYC).", "r²SCAN+rVV10 relaxation in a fixed cell, 3 runs (72 atoms, 2×2×2 k-mesh, 4 steps): 31 to 46 s each on 16 vCPUs (AMD EPYC), summing to 1.9 min.", "r²SCAN+rVV10 single point, 6 runs (72 atoms, 2×2×2 k-mesh): from 17 s to 52 s (spin-polarised) on 16 vCPUs (AMD EPYC), summing to 3.4 min.", "r²SCAN+rVV10 single point (4 atoms, 144 k-points): 10 s on 4 vCPUs (Intel Xeon).", "Together these used 93 vCPU-minutes.", "Its runs, timed or not, include those on the perfect crystal."]}}